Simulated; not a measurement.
{"formula": "C16H20Cl2CuN4O10", "space_group": "P-1", "property": "magnetic ground state among collinear orders", "method": {"name": "r²SCAN+rVV10", "program": "dft", "known_error": "On insulators without a U in our tests, it told rightly whether a magnet has a net moment or is an antiferromagnet in 124 of 135, missed measured ordered moments by 0.4 μB on average, and gave an order to 9 of 22 that really have none. Its competing phases and elements may have used any of our builds. Put on one zero, their energies agreed within 0.13 meV per atom in nine of ten, but about one magnetic run in fifty ended in another state."}, "notes": ["The moments are spins alone, and a site's is that within a sphere whose radius is about 0.4 of its atom's shortest bond.", "A label such as N1 counts that element's sites, in the structure's order.", "Without a U, the gap in r²SCAN+rVV10 of a compound with moments on an open d shell can be several times too narrow."], "caution": "Some of these results are doubtful; see the notes after them.", "values": {"magnetic_order": "ferromagnetic", "kind_of_order_is_decided_in_this_method": false, "net_moment_μB_per_formula_unit": 1.0, "magnetisation_T": 0.024, "site_moments_μB": {"N1": 0.05, "Cu": 0.65, "O1": 0.06}, "list_of_orders": [{"order": "spins opposed in all of the Cu–Cu pairs at 7.67 Å, all at 8.02 Å and none at 8.87 Å", "energy_meV_per_magnetic_atom": -0.1}, {"order": "spins opposed in none of the Cu–Cu pairs at 7.67 Å, all at 8.02 Å and none at 8.87 Å", "energy_meV_per_magnetic_atom": -0.1}, {"order": "spins opposed in all of the Cu–Cu pairs at 7.67 Å, all at 8.02 Å and all at 8.87 Å", "energy_meV_per_magnetic_atom": -0.1}, {"order": "spins opposed in none of the Cu–Cu pairs at 7.67 Å, all at 8.02 Å and all at 8.87 Å", "energy_meV_per_magnetic_atom": 0.0}, {"order": "parallel spins", "energy_meV_per_magnetic_atom": 0}]}, "structure": {"cell": {"a": 7.667, "b": 8.016, "c": 8.874, "alpha": 73.62, "beta": 72.94, "gamma": 76.21}, "sites": [["N", "2i", 0.0462, 0.1766, 0.0953], ["N", "2i", 0.28, 0.9443, 0.6292], ["H", "2i", 0.1168, 0.3501, 0.5134], ["H", "2i", 0.1323, 0.5786, 0.202], ["H", "2i", 0.1808, 0.5061, 0.7068], ["H", "2i", 0.2985, 0.2156, 0.4012], ["H", "2i", 0.3231, 0.1363, 0.9784], ["H", "2i", 0.3162, 0.8105, 0.8582], ["H", "2i", 0.3317, 0.9325, 0.5125], ["H", "2i", 0.3458, 0.3241, 0.5311], ["H", "2i", 0.3935, 0.3883, 0.0454], ["H", "2i", 0.3823, 0.6813, 0.7122], ["Cu", "1a", 0, 0, 0], ["C", "2i", 0.0645, 0.5826, 0.7749], ["C", "2i", 0.0922, 0.7278, 0.815], ["C", "2i", 0.1101, 0.4633, 0.1743], ["C", "2i", 0.2166, 0.2182, 0.0491], ["C", "2i", 0.2141, 0.1046, 0.6561], ["C", "2i", 0.2459, 0.2572, 0.5153], ["C", "2i", 0.2539, 0.3597, 0.0873], ["C", "2i", 0.2779, 0.7852, 0.7584], ["O", "2i", 0.1339, 0.133, 0.7941], ["O", "2i", 0.1794, 0.7487, 0.3967], ["O", "2i", 0.3149, 0.8088, 0.1136], ["O", "2i", 0.4226, 0.915, 0.2879], ["O", "2i", 0.4837, 0.6091, 0.2941], ["Cl", "2i", 0.3493, 0.7694, 0.2737]], "relaxed_in": "r²SCAN+rVV10", "starting_structure": "a measured one from the Crystallography Open Database"}, "ground_state": {"method": "r²SCAN+rVV10", "program": "dft", "energy_above_hull_meV_per_atom": 500}, "notes_on_the_results": {"notes": ["By their coarse meshes of k-points, the list's energies can be several meV off.", "The magnetic order is undecided, since the lowest states are too close to rank with confidence. One of them has opposed spins and no net moment, and the values are for another. The spins lie 7.7 Å or more apart and hardly couple, so they would be paramagnetic at all but the lowest temperatures.", "No state is clearly lower than this one, of those found from nine collinear starts. The list's distances and energies, per Cu, are from rougher runs with fewer k-points, on the structure relaxed from parallel spins. With the full k-points, and relaxed only where that promised a gain, the best other state lies 0.1 meV per Cu lower. That is so slight that parallel spins are shown by convention. The list leaves out further states, from 0.0 up."]}}